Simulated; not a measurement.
{"formula": "BaSrMgAsP", "space_group": "Cmc2_1", "property": "Raman spectrum", "method": {"name": "harmonic modes at Γ, from force constants by displacements in r²SCAN+rVV10, and Born charges and Raman tensors by perturbation theory in r²SCAN, with Placzek's formula for a powder's areas at 532 nm and 300 K, off resonance", "program": "The DFT code, with our own scripts for the modes, their symmetries and their areas", "known_error": "In our tests on 40 insulators, half of 110 measured Raman lines were met within 1.4%, and nine in ten within 7%; the line of largest area was the one that is measured strongest in 8 of 10 crystals (whose spectra we took from memory), and no efficiency was set against a measured one."}, "notes": ["Strongest means of largest area. Widths aren't calculated, and a narrow line may stand taller.", "Only a few kinds of bond are examined in naming a mode's motion, so it may also stretch others.", "Stability away from Γ wasn't calculated.", "The remaining notes are on the crystal's structure and ground state.", "The gap in r²SCAN+rVV10 is typically 20 to 30% too narrow, by our tests."], "caution": "Some of these results are doubtful; see the notes after them.", "values": {"lines_allowed_by_symmetry": 27, "strongest_line_cm-1": 96, "strongest_line_percent_of_area": 11, "strongest_line_efficiency_1e-9_per_cm_per_sr": 240, "total_efficiency_1e-9_per_cm_per_sr": 2300, "lines": [{"frequency_cm-1": 63, "symmetry": "A2", "area_percent_of_strongest": 27, "kinetic_energy_and_motion": "Ba 94%"}, {"frequency_cm-1": 70, "symmetry": "B1", "area_percent_of_strongest": 40, "kinetic_energy_and_motion": "Ba 55%, Sr 36%"}, {"frequency_cm-1": 74, "symmetry": "A1", "area_percent_of_strongest": 73, "kinetic_energy_and_motion": "Ba 73%"}, {"frequency_cm-1": 79, "symmetry": "B2", "area_percent_of_strongest": "<1", "kinetic_energy_and_motion": "Ba 72%, As 18%"}, {"frequency_cm-1": 84, "symmetry": "A1", "area_percent_of_strongest": 37, "kinetic_energy_and_motion": "Ba 46%, Sr 34%, As 16%"}, {"frequency_cm-1": 96, "symmetry": "A1", "area_percent_of_strongest": 100, "kinetic_energy_and_motion": "Sr 71%"}, {"frequency_cm-1": 107, "symmetry": "B2", "area_percent_of_strongest": 43, "kinetic_energy_and_motion": "As 66%, Ba 17%"}, {"frequency_cm-1": 107, "symmetry": "A2", "area_percent_of_strongest": 92, "kinetic_energy_and_motion": "Sr 74%, As 20%"}, {"frequency_cm-1": 118, "symmetry": "B2", "area_percent_of_strongest": 34, "kinetic_energy_and_motion": "Ba 60%, Sr 18%"}, {"frequency_cm-1": 119, "symmetry": "A2", "area_percent_of_strongest": 33, "kinetic_energy_and_motion": "As 63%, Sr 25%"}, {"frequency_cm-1": 122, "symmetry": "A1", "area_percent_of_strongest": 97, "kinetic_energy_and_motion": "As 65%, Ba 24%"}, {"frequency_cm-1": 130, "symmetry": "B1", "area_percent_of_strongest": 29, "kinetic_energy_and_motion": "As 65%, Sr 22%"}, {"frequency_cm-1": 135, "symmetry": "B2", "area_percent_of_strongest": 10, "kinetic_energy_and_motion": "Sr 62%"}, {"frequency_cm-1": 154, "symmetry": "A1", "area_percent_of_strongest": 5, "kinetic_energy_and_motion": "As 57%, Sr 28%"}, {"frequency_cm-1": 165, "symmetry": "B2", "area_percent_of_strongest": 10, "kinetic_energy_and_motion": "As 51%, Sr 44%"}, {"frequency_cm-1": 170, "symmetry": "A1", "area_percent_of_strongest": 67, "kinetic_energy_and_motion": "Mg 60%, P 20%"}, {"frequency_cm-1": 199, "symmetry": "B2", "area_percent_of_strongest": 2, "kinetic_energy_and_motion": "P 48%, Mg 26%, Sr 17%"}, {"frequency_cm-1": 201, "symmetry": "A2", "area_percent_of_strongest": 26, "kinetic_energy_and_motion": "P 99%"}, {"frequency_cm-1": 204, "symmetry": "B1", "area_percent_of_strongest": 6, "kinetic_energy_and_motion": "P 83%, Sr 15%"}, {"frequency_cm-1": 210, "symmetry": "A1", "area_percent_of_strongest": 14, "kinetic_energy_and_motion": "P 75%"}, {"frequency_cm-1": 226, "symmetry": "A1", "area_percent_of_strongest": 33, "kinetic_energy_and_motion": "P 71%, Mg 25%; stretches Mg–P"}, {"frequency_cm-1": 228, "symmetry": "B2", "area_percent_of_strongest": 8, "kinetic_energy_and_motion": "Mg 56%, P 21%"}, {"frequency_cm-1": 256, "symmetry": "B2", "area_percent_of_strongest": 58, "kinetic_energy_and_motion": "P 82%, Mg 15%"}, {"frequency_cm-1": 272, "symmetry": "B2", "area_percent_of_strongest": 15, "kinetic_energy_and_motion": "Mg 69%, P 29%; stretches Mg–P"}, {"frequency_cm-1": 274, "symmetry": "A1", "area_percent_of_strongest": 79, "kinetic_energy_and_motion": "Mg 80%"}, {"frequency_cm-1": 282, "symmetry": "A2", "area_percent_of_strongest": 2, "kinetic_energy_and_motion": "Mg 88%; stretches Mg–As"}, {"frequency_cm-1": 283, "symmetry": "B1", "area_percent_of_strongest": 9, "kinetic_energy_and_motion": "Mg 86%; stretches Mg–As"}], "optical_modes_by_where_symmetry_allows_them": {"Raman": "5A2", "Raman and infrared": "9A1 + 4B1 + 9B2"}, "mean_electronic_permittivity": 7.5}, "structure": {"cell": {"a": 4.484, "b": 17.455, "c": 7.426}, "sites": [["Ba", "4a", 0, 0.1996, 0], ["Sr", "4a", 0, 0.0311, 0.3045], ["Mg", "4a", 0, 0.409, 0.155], ["As", "4a", 0, 0.1649, 0.5683], ["P", "4a", 0, 0.4462, 0.5091]], "relaxed_in": "r²SCAN+rVV10", "starting_structure": "a calculated one from the Open Quantum Materials Database"}, "ground_state": {"method": "r²SCAN+rVV10", "program": "dft", "energy_above_hull_meV_per_atom": 3, "magnetic_order": "none"}, "notes_on_the_results": {"notes": ["The line at 122 cm⁻¹ is 97% as strong as the strongest, so a small error could make them change places.", "In the vibration at 96 cm⁻¹, with the largest move of an atom taken as 0.1 Å, the first-order changes of length include +0.02 to +0.05 Å for Mg–P (2.71 to 2.75 Å long, and changing most at 2.71), −0.03 to +0.02 Å for Sr–P (3.09 to 3.16 Å long), 0.00 to +0.03 Å for Ba–As (3.26 to 3.30 Å long, and changing most at 3.30) and −0.03 Å for Ba–P (3.39 Å long).", "With a least direct gap of only 1.47 eV in r²SCAN+rVV10, the Raman strengths are rough, and in our test a gap of 1.2 eV gave ZnO the wrong strongest line. They grow fast as a gap narrows, so any error in the gap shows in them, and a laser of 2.33 eV that is near the real gap, or above it, gives other strengths, by resonance.", "Polar modes are given at their transverse frequencies, with only the Raman area that is scattered within about 15 cm⁻¹ of those. Their longitudinal and oblique waves scatter at other frequencies, up to 315 cm⁻¹, and are left out of the lines, the total and the shares."]}, "run_times": {"this_property": ["r²SCAN+rVV10 finite-difference Γ-point phonons with their ground state (10 atoms, 120 k-points): 3.0 min on 16 vCPUs (Intel Xeon).", "r²SCAN DFPT permittivity and Born charges with their ground state (10 atoms, 120 k-points, further k-points of its own for the field's response): 97 s on 16 vCPUs (Intel Xeon).", "r²SCAN DFPT Raman tensors and χ⁽²⁾ with their ground state (10 atoms, 75 k-points, 600-point k-mesh for the density and further k-points of its own for the field's response): 7.4 min on 16 vCPUs (AMD EPYC).", "Together these used 3.2 vCPU-hours."]}}